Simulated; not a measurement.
{"formula": "CsMnS2", "space_group": "C2/m", "property": "electric field gradients and quadrupole couplings", "method": {"name": "r²SCAN+rVV10", "program": "dft", "known_error": "In our tests on 74 crystals, none a known magnet or with a U, 83 quadrupole couplings lay typically 10% from the measured ones, but small ones can be far off, and in four salts with nearly degenerate d orbitals Fe's Mössbauer splittings were mostly 1.6 to 3 times too large."}, "notes": ["The gradients are for atoms at rest. Vzz is the tensor's principal value of largest size. A coupling is the size of eQVzz/h, for the isotope's tabulated quadrupole moment Q (Stone, IAEA, INDC(NDS)-0833, 2021). A site's number counts its element's sites in the structure's order.", "The gradients are those of the magnetic state, whose order, uneven filling of the orbitals or slight distortion can give a site a gradient or an asymmetry that the structure's symmetry forbids. Where it makes a site's atoms differ, the largest is given. An NQR line leaves out the hyperfine field of that order, which would split it.", "The remaining notes are on the crystal's structure and ground state.", "Without a U, the gap in r²SCAN+rVV10 of a compound with moments on an open d shell can be several times too narrow.", "r²SCAN+rVV10 can choose the wrong magnetic order, or give one to a crystal that really has none."], "caution": "Some of these results are doubtful; see the notes after them.", "values": {"sites": {"Cs": {"Vzz_1e21_V_per_m2": -5.31, "asymmetry": 0.94, "isotope": "133Cs", "quadrupole_coupling_size_MHz": 0.44, "highest_NQR_line_MHz": 0.085}, "Mn": {"Vzz_1e21_V_per_m2": 0.72, "asymmetry": 0.47, "Vzz_axis": "along a", "isotope": "55Mn", "quadrupole_coupling_size_MHz": 5.74, "highest_NQR_line_MHz": 1.65}, "S1": {"Vzz_1e21_V_per_m2": -6.43, "asymmetry": 0.25, "isotope": "33S", "quadrupole_coupling_size_MHz": 10.8, "highest_NQR_line_MHz": 5.45}, "S2": {"Vzz_1e21_V_per_m2": -6.1, "asymmetry": 0.31, "isotope": "33S", "quadrupole_coupling_size_MHz": 10.2, "highest_NQR_line_MHz": 5.2}}}, "structure": {"cell": {"a": 12.631, "b": 5.74, "c": 7.078, "beta": 114.06}, "sites": [["Cs", "4i", 0.1717, 0, 0.6639], ["Mn", "4g", 0, 0.2524, 0], ["S", "4i", 0.1467, 0, 0.1528], ["S", "4i", 0.4686, 0, 0.7366]], "relaxed_in": "r²SCAN+rVV10", "starting_structure": "a guess, made by putting other elements into another crystal's structure, and relaxing or resizing it with learned potentials"}, "ground_state": {"method": "r²SCAN+rVV10", "program": "dft", "energy_above_hull_meV_per_atom": 41, "magnetic_order": "antiferromagnetic"}, "notes_on_the_results": {"notes": ["By Löwdin's projections, Mn's d orbitals hold 5.50 electrons, and dxy + dx²−y² − (dxz + dyz)/2 − dz² is −0.18, with z along the axis of Vzz. These counts move charge from anions to cations, so they compare only between sites with like neighbours, and to about 0.03 electron. A positive imbalance makes Vzz more positive, but uneven p orbitals, which aren't counted, often outweigh it.", "Where the asymmetry is near 1, Vzz's sign and axis say little.", "The remaining notes are on the crystal's structure and ground state.", "The crystal's relaxation began in space group Immm with 8 atoms in the primitive cell, and didn't keep that symmetry.", "Against the structure on which the magnetic orders were first compared, the lowest one's relaxation strains the crystal by up to 9.9% and shifts atoms by up to 0.38 Å."]}, "run_times": {"this_property": ["r²SCAN+rVV10 single point with electric field gradients (16 atoms, 100 k-points, spin-polarised): 83 s on 16 vCPUs (Intel Xeon).", "r²SCAN+rVV10 single point (16 atoms, 100 k-points, spin-polarised): 88 s on 16 vCPUs (Intel Xeon).", "Together these used 46 vCPU-minutes."]}}